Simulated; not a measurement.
{"series": "Loss of a proton from Ta(V) with 1 × catecholate, at a net charge of q", "what_changes": "the net charge q, by protons", "about": "These values are gathered from the members' own records, and the series may have further members that aren't given here. A pair of members is compared in the methods that have both. The methods disagree on it if two put it in opposite orders, each by more than any stated margin, and it's otherwise too close to tell if one is within that margin. Signs are counted likewise. A percentage is null where the mean size is within the margin. Agreement between methods doesn't show that they're right.", "quantities": [{"quantity": "pKa, with 12 outer waters", "methods_and_checks": ["Single points in def2-TZVPD and SMD water, with any CCSD(T) in a local approximation (DLPNO) and near its basis limit, on B3LYP-D4's structures and vibrations of the lowest forms that a learned potential proposed, at 25 °C. Any CCSD(T) has ωB97M-V's outer waters. All methods share their arrangements, which scatter by about 6 kJ/mol a solute, so small differences between members may be chance. Against 183 pKa values of complexes and oxoacids that were measured, or follow from measured constants, ωB97M-V's values with 12 outer waters were 1.6 powers of ten off on average (26% of their mean size), with a mean error of −0.3. The other methods' average misses were: PBE0-D3(BJ) 2.2, r²SCAN-D4 2.6, CCSD(T) 2.1 (on 81). Between like-charged cases that differ only in the ion or the ligand, the 1548 changes were off by 55% of their measured mean size, and 90% of the 1221 of a power of ten or more had the right sign. Within one oxidation state, the 563 changes were off by 80% of their measured mean size, and 85% of the 362 of a power of ten or more had the right sign. The check of ωB97M-V, whose marks were 2 powers of ten, 50% and 85%, was missed. ", "The local approximation can err more for a metal's oxo ions than for other species. On seven such reactions it was within 0.04 eV of canonical CCSD(T) for four, and off by 1.0, 2.2 and 2.3 powers of ten for the rest, the last being for HMnO₄'s pKa with no outer waters, which it puts at −2.0 against the canonical −4.3 (about 50% off)."], "members": [{"member": "q = 0", "note": "[Ta(C₆H₄O₂)(OH)₃(H₂O)] ⇌ [TaO(C₆H₄O₂)(OH)₂(H₂O)]⁻ + H⁺.", "ωB97M-V": 4.5, "PBE0-D3(BJ)": 4.4, "r²SCAN-D4": 4.3}, {"member": "q = −1", "note": "[TaO(C₆H₄O₂)(OH)₂(H₂O)]⁻ ⇌ [TaO(C₆H₄O₂)(OH)₃]²⁻ + H⁺.", "ωB97M-V": 7.0, "PBE0-D3(BJ)": 6.9, "r²SCAN-D4": 6.0, "CCSD(T)": 8.2}]}, {"quantity": "pKa, with no outer waters", "methods_and_checks": ["Single points in def2-TZVPD and SMD water, with any CCSD(T) in a local approximation (DLPNO) and near its basis limit, on B3LYP-D4's structures and vibrations of the lowest forms that a learned potential proposed, at 25 °C. Each species' form was chosen by ωB97M-V, allowing for outer waters, and so needn't be its lowest without them, or in another method. Against 184 pKa values of complexes and oxoacids that were measured, or follow from measured constants, ωB97M-V's values with no outer waters were 3.7 powers of ten off on average (61% of their mean size), with a mean error of −1.6. The other methods' average misses were: PBE0-D3(BJ) 3.7, r²SCAN-D4 3.6, LC-ωPBE-D3(BJ) 3.8, CCSD(T) 4.3 (on 98). Between like-charged cases that differ only in the ion or the ligand, the 1583 changes were off by 91% of their measured mean size, and 87% of the 1256 of a power of ten or more had the right sign. Within one oxidation state, the 564 changes were off by 118% of their measured mean size, and 85% of the 363 of a power of ten or more had the right sign. The check of ωB97M-V, whose marks were 2 powers of ten, 50% and 85%, was missed. ", "The local approximation can err more for a metal's oxo ions than for other species. On seven such reactions it was within 0.04 eV of canonical CCSD(T) for four, and off by 1.0, 2.2 and 2.3 powers of ten for the rest, the last being for HMnO₄'s pKa with no outer waters, which it puts at −2.0 against the canonical −4.3 (about 50% off)."], "members": [{"member": "q = 0", "note": "[Ta(C₆H₄O₂)(OH)₃(H₂O)] ⇌ [TaO(C₆H₄O₂)(OH)₂(H₂O)]⁻ + H⁺.", "ωB97M-V": 3.9, "PBE0-D3(BJ)": 6.5, "r²SCAN-D4": 5.7, "LC-ωPBE-D3(BJ)": 6.8}, {"member": "q = −1", "note": "[TaO(C₆H₄O₂)(OH)₂(H₂O)]⁻ ⇌ [TaO(C₆H₄O₂)(OH)₃]²⁻ + H⁺.", "ωB97M-V": 10.1, "PBE0-D3(BJ)": 13.1, "r²SCAN-D4": 11.7, "LC-ωPBE-D3(BJ)": 12.8, "CCSD(T)": 13.0}]}]}